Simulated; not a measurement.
{"formula": "TiSe2", "space_group": "P6_3mc", "property": "one free layer's structure and bands, and the energy to peel it off the crystal", "method": {"name": "r²SCAN+rVV10", "program": "dft", "known_error": "In our tests its exfoliation energies lay within the wide scatter of measurements for three crystals and 35% under the one measurement for a fourth, and of gapless layers only graphene has been compared, whose work function it put 0.3 eV too low."}, "notes": ["The layer's values leave out spin–orbit coupling.", "The shortest contact between the crystal's layers is Se–Se.", "The layer was relaxed with about 14 Å of vacuum between its images, keeping its symmetry, and wasn't tested for distortions or unstable vibrations. Its cell is converged to about 0.3% by its stress, with any steps made between relaxations in fixed cells.", "The space group and the ground state are the bulk crystal's, as are the sizes of the errors in the later notes, though their warnings about the method hold for the layer too."], "caution": "Some of these results are doubtful; see the notes after them.", "structure": {"free_layer": {"layer_group_in_its_standard_setting": "p-3m1", "cell": {"a": 3.542, "b": 3.542, "gamma": 120.0}, "columns": ["element", "x", "y", "height_Å"], "atoms": [["Ti", 0.0, 0.0, 0.0], ["Se", 0.6667, 0.3333, -1.523], ["Se", 0.3333, 0.6667, 1.523]], "relaxed_in": "r²SCAN+rVV10"}, "bulk_crystal": {"cell": {"a": 3.542, "c": 12.391}, "sites": [["Ti", "2b", "1/3", "2/3", 0], ["Se", "2a", 0, 0, 0.1232], ["Se", "2b", "1/3", "2/3", 0.3775]], "relaxed_in": "r²SCAN+rVV10", "starting_structure": "a calculated one from the Open Quantum Materials Database"}}, "values": {"exfoliation_energy_meV_per_Å2": 20.1, "exfoliation_energy_meV_per_atom": 73, "layer_band_gap_eV": 0.0, "layer_band_overlap_eV": 0.24, "layer_work_function_eV": 5.46, "layer_magnetic_order": "none", "layer_thickness_between_outermost_nuclei_Å": 3.05, "layer_strain_when_freed_percent": 0.0, "layer_spacing_in_the_crystal_Å": 6.2, "shortest_contact_between_layers_Å": 3.76}, "ground_state": {"method": "r²SCAN+rVV10", "program": "dft", "energy_above_hull_meV_per_atom": 6, "magnetic_order": "none"}, "notes_on_the_results": {"notes": ["The layer's bands overlap only slightly, and the method makes gaps too narrow, so the real layer may have one.", "The remaining notes are on the crystal's structure and ground state.", "The crystal lies 6 meV per atom above another structure of this formula, in space group P-3m1."]}, "run_times": {"this_property": ["r²SCAN+rVV10 single point, 5 runs: from 9 s (3 atoms, 256 k-points, cell with vacuum) to 24 s (6 atoms, 1,536 k-points) on 4 vCPUs (AMD EPYC), summing to 77 s.", "r²SCAN+rVV10 single point (6 atoms, 1,536 k-points): 34 s on 16 vCPUs (AMD EPYC).", "r²SCAN+rVV10 relaxation in a fixed cell, 2 runs (3 atoms, 256 k-points, cell with vacuum): 11 s (2 steps) and 12 s (3 steps) on 4 vCPUs (AMD EPYC).", "r²SCAN+rVV10 single point with band energies, 2 runs (3 atoms, 256 k-points, cell with vacuum): 9 s (bands at 33 k-points) and 15 s (bands at 168 k-points) on 4 vCPUs (AMD EPYC).", "r²SCAN+rVV10 single point with band energies (3 atoms, 256 k-points, bands at 437 k-points, cell with vacuum): 7 s on 16 vCPUs (AMD EPYC).", "Together these used 19 vCPU-minutes."]}}